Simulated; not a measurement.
{"step": "Al(N(CH3)2)2(acac)* → Al(N(CH3)2)2* + acac*", "abbreviations": {"acac": "acetylacetonate, C5H7O2"}, "face": "RuAl(100)", "about": "Part of a network of reactions for the thermal atomic layer deposition of RuAl on itself. The slab was cut from the crystal at rev-vdW-DF2's lattice (a = 2.993 Å), and is 8.8 Å thick, with its lowest 57% of atoms held and Al outermost. In rev-vdW-DF2 it had the lowest surface energy of 8 endings of 5 low-index faces that aren't polar, each in its smallest cell, at chemical potentials midway between those of the film's equilibria with its two neighbouring solids. In rev-vdW-DF2's tests of this slab with Cl, CO and an adatom, a finer k-mesh than the energies' moved an energy of adsorption by up to 0.02 eV (0.9%), a wider cell (where the site was the same) by 0.02 eV (0.9%), and more held layers by 0.02 eV (1.2%), where the percentages are of those energies' mean size.", "method": "Plane-wave PAW DFT in our DFT code. rev-vdW-DF2 made the structures and vibrations, from starts that learned potentials proposed, and r²SCAN+rVV10, optB88-vdW and RPBE are single points on those structures. optB88-vdW is close kin to rev-vdW-DF2, so their agreement shows little, and RPBE has no dispersion, so it binds large fragments too weakly. A star marks what is adsorbed. Each fragment is alone in its cell on a clean face, where a film that grows is crowded and rough. Energies are electronic, with no zero-point energy unless they say so. The slab is Al72Ru54, with its lowest 72 atoms held, in a cell of 1.61 nm² by 27.5 Å, with a dipole correction. Its k-mesh is 2×2 shifted for structures and 3×3 for energies, which are extrapolated from a Gaussian smearing of 0.2 eV. Each energy had a search for lower electronic states. rev-vdW-DF2's also tested for a magnet, and the other methods have spin only where it found one. Wavenumbers are with the slab held still, so by the reduced mass the stretch of a bond to one of its atoms is too low, by up to about half where that atom is much the lighter. Reactants and products are each at their lowest found, and apart, from runs that aren't among those timed here. Free molecules and solids were relaxed in rev-vdW-DF2 too, in cells and meshes of their own, and each method has one cutoff for them and the slab. Atoms count as bonded within 1.22 times the sum of their covalent radii plus 0.1 Å, and hollows of different stacking aren't told apart.", "search": "The learned potential PET-MAD began 64 scans, and refined the lowest, which it also tried at 24 other places. Another learned potential climbed from 32 copies of the lowest tops. DFT tried 1 of the lowest paths, and a lower one may exist. Moves between sites and conformers are taken to be faster than the step. One calculator jumped between all these structures, which is the likely cause of any warning on its trajectory's energy.", "known_errors": ["Against 15 barriers of small molecules on Ru, Rh, Ir and NiAl, derived from measurements (three are those of functionals that match molecular beams, one of them RPBE), the mean absolute error was 0.41 eV (46% of the mean size) in rev-vdW-DF2, 0.50 (55%) in r²SCAN+rVV10, 0.35 (39%) in optB88-vdW and 0.16 (18%) in RPBE. On average rev-vdW-DF2 put the 7 from the gas 0.56 eV (77%) too low, the 5 splittings on the surface 0.29 eV (31%) too low and the 3 recombinations 0.28 eV (22%) too high. In rev-vdW-DF2, 29 differences between them of over 0.2 eV (0.87 on average) were 58% off, and 86% had the right sign. So rev-vdW-DF2 missed our pass mark (0.2 eV and 25%, with differences under 50% off and 85% right in sign). RPBE met it. Trends between faces are barely tested. No measured case had a halogen, a precursor or a large ligand, or was on Mo or a silicide.", "In all 26 whole reactions that were checked against tabulated enthalpies (of metal halides, carbonyls and RuO₄), all four methods put the way from the gaseous precursor to the film too far uphill, by a mean 1.6 to 1.9 eV a molecule (47% to 57% of the mean size). Their spread doesn't show this error, and how it's shared among the steps is unknown.", "A random 162 steps were searched again on PET-MAD alone, about three times as hard and from another seed. In rev-vdW-DF2 its top was over 0.1 eV lower (about 14% of a typical barrier) in 24, and that much higher in 11. Only 10 of the lower ones were converged saddles that lead to the products, and those were at most 0.5 eV lower.", "As a test of the program alone, VASP made r²SCAN+rVV10 single points on the same structures for 1099 steps of smaller fragments without spin. Its barriers differed from our DFT code's by a mean 0.004 eV (0.6% of their mean size), and by at most 0.03."], "outcome": "The top is a saddle that was converged on DFT's forces, with a negative curvature along its mode. DFT relaxations from its two sides gave the structures before and after it. Those could stop at 0.05 eV/Å, so either may be a shelf and no true minimum.", "top_above_the_reactants_eV": {"rev-vdW-DF2": 1.73, "r²SCAN+rVV10": 1.93, "optB88-vdW": 1.8, "RPBE": 1.75, "range": "0.20 eV, 11% of their mean size (0.20 eV without RPBE)"}, "top_above_the_free_molecule_eV": {"rev-vdW-DF2": -1.66, "r²SCAN+rVV10": -1.52, "optB88-vdW": -1.81, "RPBE": 0.61, "range": "2.42 eV, 173% of their mean size (0.29 eV without RPBE)", "signs": "differ, but only by RPBE's"}, "reaction_energy_eV": {"rev-vdW-DF2": 0.91, "r²SCAN+rVV10": 1.21, "optB88-vdW": 1.01, "RPBE": 0.7, "range": "0.51 eV, 53% of their mean size (0.30 eV without RPBE)", "signs": "agree"}, "rates": {"about": "By transition-state theory, at kT/h over the highest in free energy of the top and the two sides, with no tunnelling, diffusion or count of equivalent paths. Where two fragments meet, a constant is per site, and is to be multiplied by both coverages. The adsorbate's atoms vibrate harmonically on a rigid slab, with imaginary modes and those under 50 cm⁻¹ raised to that, which understates the entropy of what is loosely bound.", "°C": [200, 300, 400], "forward": {"rev-vdW-DF2_zero_point_change_to_the_top_eV": -0.03, "rev-vdW-DF2_prefactor_over_the_top_at_300_°C_per_s": "2.5e+12", "log10_rate_constant_per_s": {"rev-vdW-DF2": [-5.7, -2.5, -0.3], "r²SCAN+rVV10": [-7.8, -4.3, -1.8], "optB88-vdW": [-6.5, -3.1, -0.8], "RPBE": [-5.9, -2.7, -0.4], "range": [2.1, 1.8, 1.5], "range_without_RPBE": [2.1, 1.8, 1.5]}}, "backward": {"rev-vdW-DF2_zero_point_change_to_the_top_eV": 0.0, "rev-vdW-DF2_prefactor_over_the_top_at_300_°C_per_s": "1.9e+12", "log10_rate_constant_per_s": {"rev-vdW-DF2": [3.5, 5.1, 6.1], "r²SCAN+rVV10": [4.6, 6.0, 6.9], "optB88-vdW": [3.8, 5.3, 6.3], "RPBE": [1.1, 3.0, 4.4], "range": [3.5, 3.0, 2.5], "range_without_RPBE": [1.1, 0.9, 0.8]}}, "from_the_gas": {"about": "Of an ideal gas that is trapped at every collision, and then either leaves or takes this step, on 15 sites a nm².", "collisions_per_site_and_s_at_10_Pa": [5500.0, 5000.0, 4600.0], "log10_chance_per_collision": {"rev-vdW-DF2": [0.0, 0.0, 0.0], "r²SCAN+rVV10": [0.0, 0.0, 0.0], "optB88-vdW": [0.0, 0.0, 0.0], "RPBE": [-16.0, -14.8, -13.9], "range": [16.0, 14.8, 13.9], "range_without_RPBE": [0.0, 0.0, 0.0]}}}, "in_rev-vdW-DF2": {"apart": {"Al(N(CH3)2)2(acac)*": "Al to 1 Al; C to 1 Al; O to 1 Al (×2); N to 1 Al", "Al(N(CH3)2)2*": "Al to 4 Al and 1 Ru; N to 1 Al (×2)", "acac*": "O to 1 Al (×2); C to 1 Al (×2)"}, "along_the_path": {"before": {"eV_against_the_top_on_the_structures_mesh": -1.68, "parting_Al1–O7_Å": 1.93, "bonded": "Al to 4 Al and 1 Ru; O to 1 Al (×2); C to 1 Al; N to 1 Al (×2)"}, "top": {"eV_against_the_top_on_the_structures_mesh": 0.0, "parting_Al1–O7_Å": 4.06, "bonded": "Al to 2 Al and 2 Ru; O to 1 Al (×2); C to 1 Al; N to 1 Al (×2)"}, "after": {"eV_against_the_top_on_the_structures_mesh": -0.72, "parting_Al1–O7_Å": 5.24, "bonded": "Al to 4 Al and 1 Ru; O to 1 Al (×2); C to 1 Al; N to 1 Al (×2)"}}, "at_the_top": {"bonds_to_the_slab_Å": {"Al1–Al(s)": [2.37, 2.37], "Al1–Ru(s)": [2.66, 2.81], "O7–Al(s)": [1.82], "C10–Al(s)": [2.1], "O15–Al(s)": [1.79], "N20–Al(s)": [2.13], "N29–Al(s)": [2.15]}, "own_bonds_Å": {"C2–C6": 1.51, "C6–O7": 1.34, "C6–C8": 1.39, "C8–C10": 1.48, "C10–C11": 1.53, "C10–O15": 1.43, "Al1–N20": 1.89, "C16–N20": 1.48, "N20–C21": 1.47, "Al1–N29": 1.89, "C25–N29": 1.47, "N29–C30": 1.48}, "bader_charge_e": "not given, as its basins were doubtful", "work_function_eV": {"clean": 3.39, "with_it": 3.24}, "d_band_centre_of_the_bonded_atoms_when_clean_eV": -1.23, "largest_move_of_a_slab_atom_Å": 0.5, "wavenumbers_cm-1": "74i 72 83 100 106 116 122 131 144 155 171 185 193 206 209 219 233 234 245 248 257 272 276 293 320 333 343 377 381 417 437 440 449 530 532 585 636 659 809 837 884 903 908 944 983 1003 1009 1026 1026 1046 1077 1077 1093 1095 1132 1133 1153 1171 1206 1209 1323 1335 1339 1378 1381 1401 1403 1405 1405 1419 1422 1424 1433 1435 1437 1446 1448 1460 1462 1520 2864 2870 2875 2877 2878 2882 2921 2926 2927 2928 2932 2936 2937 2941 2972 3000 3012 3030 3035", "structure_Å": "Al1 0.00 0.00 1.50; C2 -2.03 -5.77 3.12; H3 -2.85 -6.46 3.39; H4 -1.51 -5.47 4.05; H5 -1.29 -6.31 2.51; C6 -2.51 -4.53 2.41; O7 -1.52 -3.74 1.98; C8 -3.86 -4.19 2.42; H9 -4.50 -4.97 2.86; C10 -4.58 -2.95 2.06; C11 -5.67 -2.63 3.08; H12 -6.34 -3.49 3.25; H13 -6.28 -1.78 2.73; H14 -5.23 -2.34 4.06; O15 -3.74 -1.80 1.91; C16 -2.34 0.73 3.10; H17 -3.18 1.45 3.05; H18 -2.71 -0.25 2.76; H19 -2.04 0.63 4.16; N20 -1.20 1.22 2.29; C21 -0.69 2.45 2.91; H22 -0.42 2.28 3.97; H23 0.22 2.80 2.39; H24 -1.44 3.26 2.86; C25 2.51 -0.51 2.86; H26 2.36 -0.26 3.92; H27 3.37 -1.20 2.77; H28 2.76 0.43 2.33; N29 1.29 -1.12 2.30; C30 0.92 -2.27 3.16; H31 0.82 -1.94 4.21; H32 1.72 -3.04 3.12; H33 -0.02 -2.72 2.84; Ru(s) -1.12 -1.12 -0.82; Ru(s) 0.86 0.87 -0.86; Al(s) -1.53 1.25 0.19; Al(s) 1.26 -1.51 0.19; Al(s) -1.24 -3.33 0.23; Al(s) -5.36 -3.29 0.14; Al(s) -3.35 -1.27 0.24"}}, "notes": ["Whatever has over nine atoms other than H is in a wider cell than the rest. Each energy is taken against its own cell's clean slab.", "No barrier was sought between the gas and its adsorbed state."], "run_times": ["a search for a fragment's poses with the learned potential PET-MAD (159 atoms): 1,456 s on 16 vCPUs (AMD EPYC).", "a search for a step's saddles with the learned potential PET-MAD (159 atoms): 7,097 s on 16 vCPUs (Intel Xeon).", "rev-vdW-DF2 search for a saddle and its ends in our DFT code, with the learned potential PET-MAD choosing the steps (159 atoms): 1,370 s on 16 vCPUs (Intel Xeon).", "rev-vdW-DF2 relaxation of a slab in our DFT code (126 atoms): 84 s on 16 vCPUs (AMD EPYC).", "rev-vdW-DF2 single point on a slab in our DFT code, with a search for lower electronic states, 3 runs (126 to 159 atoms): 52 to 1,009 s each on 16 vCPUs (AMD EPYC, Intel Xeon).", "r²SCAN+rVV10 single point on a slab in our DFT code, with a search for lower electronic states, 2 runs (126 to 159 atoms): 239 to 325 s each on 16 vCPUs (AMD EPYC).", "optB88-vdW single point on a slab in our DFT code, with a search for lower electronic states, 2 runs (126 to 159 atoms): 91 to 120 s each on 16 vCPUs (AMD EPYC).", "RPBE single point on a slab in our DFT code, with a search for lower electronic states, 2 runs (126 to 159 atoms): 63 to 160 s each on 16 vCPUs (AMD EPYC).", "searches for saddles and their ends with a learned potential, and not DFT (159 atoms): 15 s on one shared H100.", "rev-vdW-DF2 force constants of an adsorbate by finite differences in our DFT code, 6 runs (159 atoms): 769 to 2,468 s each on 16 vCPUs (AMD EPYC, Intel Xeon)."]}